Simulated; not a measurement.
{"material": "PbBi₂Te₄ on BiTeBr", "family": "stacked monolayers of unlike semiconductors", "design": {"first": "BiTeBr", "second": "PbBi2Te4"}, "what": "The band offsets of one monolayer on another. The barrier for an electron is the second sheet's conduction edge less the first's, and for a hole the first's valence edge less the second's. Where a sheet's two faces are of different elements, the one named last faces the other sheet. A polar sheet's free structure may be given either way up. No sheet's stability was tested. Structures are Cartesian, in Å.", "method": "The programs are VASP 6.6.1 (our patched build r9) and our DFT code, both without spin polarisation. Each free sheet is relaxed in r²SCAN+rVV10 in VASP, within its structure type, after a rough relaxation in PBEsol. Its band edges against the vacuum are from HSE06 in VASP, plus a shift by spin–orbit coupling. Its r²SCAN edges, which are given for comparison, are also VASP's, without the coupling. For BiTeBr, the spin–orbit shift is the difference between HSE06's bands with and without the coupling, in our DFT code. That sheet's bands are then interpolated onto a finer k-mesh, with the help of r²SCAN's bands with the coupling, also from our DFT code. The rise in the vacuum level across BiTeBr is from HSE06 in VASP, plus what the coupling adds to it in our DFT code's HSE06. For PbBi₂Te₄, the spin–orbit shift is the difference between HSE06's bands with and without the coupling, in our DFT code. That sheet's bands are then interpolated onto a finer k-mesh, with the help of r²SCAN's bands with the coupling, also from our DFT code. A slightly strained common cell gives the spacing, the binding and the dipole that joining makes, which is added to the offsets. The stack is relaxed in r²SCAN+rVV10 in VASP, with no dipole correction. Its binding and dipole are from single points in r²SCAN+rVV10 in our DFT code, with a dipole correction and without spin–orbit coupling. The common cell stands for a twisted or incommensurate stack, on which the spacing and binding depend. The sheets' mixing of states and screening of each other are left out, as are excitons, and an alloy is one ordered cell. The check against measurements used only VASP, with spin–orbit shifts from r²SCAN, so the steps in our DFT code are untested against measurement.", "check_against_measurements": {"summary": "No barrier for electrons was scored against a measurement in this family. Five between dichalcogenides of Mo, W or Pt were missed by 0.07 eV on average (Baranowski 2017, Li 2021, Catanzaro 2023, Zhao 2024, Zhang 2025). The one that was found for another sheet, from MoS₂ into BN, is converted from two measurements for holes that disagree (Xing 2020, Huberich 2026), and the calculation is 1.3 eV under their mean. The barrier for holes failed its check, mostly through doubtful measurements that it missed by up to 2.8 eV, as from WSe₂ into SnS₂ (Zribi 2019). It was 0.4 to 0.5 eV too small into BN from three dichalcogenides (Ulstrup 2019, Sushko 2020, Magorrian 2022), and 0.4 too large from MoSe₂ into PbI₂ (Xiao 2020). From WS₂ into GaS it is 0.97 eV, against 0.58 for stoichiometric GaS and 0.92 for a sulphur-poor film (Lu 2021). The least change below is a guess from those misses. No binding energy was checked.", "properties": {"barrier for electrons": {"bar": "unchecked", "least_change_taken_as_resolved": "0.6 eV"}}, "failed": {"barrier for holes": "an error in a change of 1.12 eV, against a bar of 0.35 and 1.07 for predicting no change, mostly through three doubtful measurements among nine"}}, "caution": "Some of these results are doubtful; see the notes after them.", "first": {"name": "BiTeBr", "formula": "BiTeBr", "structure_type": "octahedra, like CdI₂", "edges_against_the_facing_vacuum_eV": {"r2SCAN": {"valence": -6.791, "conduction": -4.794}, "HSE06": {"valence": -7.059, "conduction": -4.787}, "HSE06_with_spin_orbit_shift": {"valence": -6.918, "conduction": -5.692}}, "edges_in_this_cell's_zone": ["0.24 Å⁻¹ from Γ", "Γ"], "gap_eV": 1.226, "least_direct_gap_eV": 1.325, "vacuum_rise_from_far_to_facing_side_eV": 1.069, "before_relaxing": {"symbols": ["Br", "Bi", "Te"], "cell": [[4.0326, 0.0, 0.0], [-2.0163, 3.492334, 0.0], [0.0, 0.0, 17.483081]], "positions": [[0.0, 2.328223, 7.0], [0.0, 0.0, 8.591157], [2.0163, 1.164111, 10.483081]]}, "relaxed": {"symbols": ["Br", "Bi", "Te"], "cell": [[4.280194, 0.0, 0.0], [-2.140097, 3.706757, 0.0], [0.0, 0.0, 17.579722]], "positions": [[-0.0, 2.471171, 7.0], [-0.0, 0.0, 8.828595], [2.140097, 1.235586, 10.579722]]}}, "second": {"name": "PbBi2Te4", "formula": "PbBi2Te4", "structure_type": "seven planes, like GeBi₂Te₄", "edges_against_the_facing_vacuum_eV": {"r2SCAN": {"valence": -5.625, "conduction": -4.274}, "HSE06": {"valence": -5.757, "conduction": -4.276}, "HSE06_with_spin_orbit_shift": {"valence": -5.534, "conduction": -5.085}}, "edges_in_this_cell's_zone": ["0.12 Å⁻¹ from Γ", "Γ"], "gap_eV": 0.449, "least_direct_gap_eV": 0.602, "vacuum_rise_from_far_to_facing_side_eV": 0.0, "before_relaxing": {"symbols": ["Bi", "Te", "Te", "Pb", "Te", "Bi", "Te"], "cell": [[4.467684, -0.0, 0.0], [-2.233842, 3.869128, 0.0], [0.0, 0.0, 25.323528]], "positions": [[0.0, -0.0, 16.65275], [0.0, 2.579418, 14.619537], [2.233842, 1.289709, 18.323528], [2.233842, 1.289709, 12.661764], [0.0, 0.0, 10.703991], [0.0, 2.579418, 8.670778], [2.233842, 1.289709, 7.0]]}, "relaxed": {"symbols": ["Bi", "Te", "Te", "Pb", "Te", "Bi", "Te"], "cell": [[4.429005, 0.0, 0.0], [-2.214503, 3.835631, 0.0], [0.0, 0.0, 25.330709]], "positions": [[2.214503, 3.835631, 16.651741], [0.0, 2.557087, 14.618971], [2.214503, 1.278544, 18.330709], [2.214503, 1.278544, 12.665354], [4.429005, 0.0, 10.711737], [0.0, 2.557087, 8.678968], [2.214503, 1.278544, 7.0]]}}, "alignment": "type III, with the conduction edge of BiTeBr 0.10 eV below the valence edge of PbBi₂Te₄", "barriers_from_first_into_second_eV": {"electron": 0.554, "hole": -1.33}, "stack": {"principal_strains": [[0.0175, 0.0175], [-0.0167, -0.0167]], "spacing_A": 3.452, "rigid_binding_meV_per_A2": 10.84, "rise_of_second_sheet_by_the_dipole_eV": -0.053, "before_relaxing": {"symbols": ["Br", "Bi", "Te", "Br", "Bi", "Te", "Br", "Bi", "Te", "Br", "Bi", "Te", "Br", "Bi", "Te", "Br", "Bi", "Te", "Br", "Bi", "Te", "Bi", "Te", "Te", "Pb", "Te", "Bi", "Te", "Bi", "Te", "Te", "Pb", "Te", "Bi", "Te", "Bi", "Te", "Te", "Pb", "Te", "Bi", "Te", "Bi", "Te", "Te", "Pb", "Te", "Bi", "Te", "Bi", "Te", "Te", "Pb", "Te", "Bi", "Te", "Bi", "Te", "Te", "Pb", "Te", "Bi", "Te", "Bi", "Te", "Te", "Pb", "Te", "Bi", "Te"], "cell": [[11.522869, 0.0, 0.0], [5.761434, 9.979097, 0.0], [0.0, 0.0, 32.375431]], "positions": [[11.522869, 6.652732, 10.579722], [9.876744, 8.553512, 8.751127], [9.053683, 6.177536, 7.0], [4.11531, 5.227147, 10.579722], [13.992055, 7.127927, 8.751127], [13.168993, 4.751951, 7.0], [8.23062, 3.801561, 10.579722], [6.584496, 5.702341, 8.751127], [5.761435, 3.326366, 7.0], [12.345931, 2.375976, 10.579722], [10.699807, 4.276756, 8.751127], [9.876745, 1.90078, 7.0], [4.938372, 0.95039, 10.579722], [3.292248, 2.851171, 8.751127], [2.469186, 0.475195, 7.0], [14.815117, 9.503903, 10.579722], [7.407559, 1.425585, 8.751127], [12.345931, 9.028707, 7.0], [7.407558, 8.078317, 10.579722], [0.0, 0.0, 8.751127], [4.938372, 7.603122, 7.0], [12.65593, 4.446756, 15.72369], [14.302055, 6.347537, 17.75646], [11.832868, 6.822731, 14.044722], [11.832868, 6.822731, 19.710077], [9.363682, 7.297927, 21.663694], [14.302055, 6.347537, 23.696463], [11.832868, 6.822731, 25.375431], [8.54062, 3.02117, 15.72369], [10.186744, 4.921951, 17.75646], [7.717558, 5.397146, 14.044722], [7.717558, 5.397146, 19.710077], [5.248372, 5.872341, 21.663694], [10.186744, 4.921951, 23.696463], [7.717558, 5.397146, 25.375431], [0.309999, 0.17, 15.72369], [1.956124, 2.070781, 17.75646], [11.009807, 2.545975, 14.044722], [11.009807, 2.545975, 19.710077], [8.540621, 3.021171, 21.663694], [1.956124, 2.070781, 23.696463], [11.009807, 2.545975, 25.375431], [4.425309, 1.595585, 15.72369], [6.071434, 3.496366, 17.75646], [3.602248, 3.97156, 14.044722], [3.602248, 3.97156, 19.710077], [12.655931, 4.446756, 21.663694], [6.071434, 3.496366, 23.696463], [3.602248, 3.97156, 25.375431], [13.478992, 8.723512, 15.72369], [9.363683, 0.645195, 17.75646], [6.894496, 1.12039, 14.044722], [6.894496, 1.12039, 19.710077], [4.42531, 1.595585, 21.663694], [9.363683, 0.645195, 23.696463], [6.894496, 1.12039, 25.375431], [9.363682, 7.297926, 15.72369], [11.009806, 9.198707, 17.75646], [8.54062, 9.673902, 14.044722], [8.54062, 9.673902, 19.710077], [0.31, 0.17, 21.663694], [11.009806, 9.198707, 23.696463], [8.54062, 9.673902, 25.375431], [5.248371, 5.872341, 15.72369], [6.894496, 7.773122, 17.75646], [15.948179, 8.248316, 14.044722], [15.948179, 8.248316, 19.710077], [13.478993, 8.723512, 21.663694], [6.894496, 7.773122, 23.696463], [15.948179, 8.248316, 25.375431]]}, "relaxed": {"symbols": ["Br", "Bi", "Te", "Br", "Bi", "Te", "Br", "Bi", "Te", "Br", "Bi", "Te", "Br", "Bi", "Te", "Br", "Bi", "Te", "Br", "Bi", "Te", "Bi", "Te", "Te", "Pb", "Te", "Bi", "Te", "Bi", "Te", "Te", "Pb", "Te", "Bi", "Te", "Bi", "Te", "Te", "Pb", "Te", "Bi", "Te", "Bi", "Te", "Te", "Pb", "Te", "Bi", "Te", "Bi", "Te", "Te", "Pb", "Te", "Bi", "Te", "Bi", "Te", "Te", "Pb", "Te", "Bi", "Te", "Bi", "Te", "Te", "Pb", "Te", "Bi", "Te"], "cell": [[11.522869, 0.0, 0.0], [5.761434, 9.979097, 0.0], [0.0, 0.0, 32.445266]], "positions": [[11.500396, 6.639547, 10.433759], [9.870025, 8.558018, 8.708644], [9.053849, 6.176744, 7.0], [4.130233, 5.265627, 10.491471], [13.997778, 7.133589, 8.697617], [13.174015, 4.752192, 7.000409], [8.23809, 3.770925, 10.510973], [6.583012, 5.702988, 8.722796], [5.767837, 3.330213, 7.004533], [12.389016, 2.371574, 10.493967], [10.695607, 4.270159, 8.696368], [9.872638, 1.880945, 7.001147], [4.922854, 0.953172, 10.51951], [3.296963, 2.845912, 8.716517], [2.457915, 0.483763, 7.001178], [14.79712, 9.525873, 10.513675], [7.408075, 1.427776, 8.725497], [12.336362, 9.033404, 7.000955], [7.394119, 8.063456, 10.525444], [0.001029, -0.001118, 8.726327], [4.951109, 7.606474, 7.001421], [12.654614, 4.431853, 15.685773], [14.302175, 6.347827, 17.716244], [11.847391, 6.828426, 14.004864], [11.832579, 6.822767, 19.695145], [9.364298, 7.298691, 21.680877], [14.300912, 6.347807, 23.72961], [11.833008, 6.823512, 25.444114], [8.528917, 3.025584, 15.655336], [10.181422, 4.926534, 17.718098], [7.715545, 5.412315, 13.941136], [7.715329, 5.392907, 19.697884], [5.247116, 5.872736, 21.679454], [10.188895, 4.92101, 23.731038], [7.716734, 5.396831, 25.444603], [0.311137, 0.166492, 15.646103], [1.959388, 2.058929, 17.716891], [10.981812, 2.552945, 13.954866], [11.010068, 2.547178, 19.698456], [8.540441, 3.022373, 21.679515], [1.955511, 2.073279, 23.730551], [11.009383, 2.545607, 25.444561], [4.432581, 1.586785, 15.651874], [6.066184, 3.495828, 17.729791], [3.591638, 3.94827, 13.95596], [3.604876, 3.970755, 19.694127], [12.654687, 4.446665, 21.6823], [6.072158, 3.496855, 23.733605], [3.601976, 3.970904, 25.444808], [13.497507, 8.737904, 15.669804], [9.373231, 0.655281, 17.719884], [6.904942, 1.122589, 13.930254], [6.893593, 1.122307, 19.693074], [4.425278, 1.59466, 21.678947], [9.36225, 0.643126, 23.73263], [6.894858, 1.121081, 25.445266], [9.351894, 7.309049, 15.669618], [11.016572, 9.195101, 17.720967], [8.547828, 9.686517, 13.931278], [8.543298, 9.673949, 19.7013], [0.310528, 0.169995, 21.678562], [11.008576, 9.198271, 23.731952], [8.540935, 9.674807, 25.443794], [5.248432, 5.86779, 15.655624], [6.887113, 7.774424, 17.712427], [15.958793, 8.22964, 13.93736], [15.945902, 8.24971, 19.701038], [13.480619, 8.722692, 21.680752], [6.895954, 7.773031, 23.731993], [15.947936, 8.248111, 25.4438]]}}, "notes_on_the_results": {"warnings": ["Whatever its alignment is said to be, the junction has next to no gap, by HSE06's or r²SCAN's edges or at the k-points of the strained stack. Electrons can then cross between the sheets, which the stack's coarse k-mesh counts badly, so the dipole, the barriers and the type of alignment are unreliable."]}, "run_times": ["HSE06 bands of a free sheet in our DFT code, on 12×12 k-points, 2 runs (3 to 7 atoms): 24 to 84 s each on 16 vCPUs (Intel Xeon).", "HSE06 bands of a free sheet with spin–orbit coupling in our DFT code, on 12×12 k-points, 2 runs (3 to 7 atoms): 322 to 1,118 s each on 16 vCPUs (AMD EPYC, Intel Xeon).", "r²SCAN bands of a free sheet with spin–orbit coupling in our DFT code, on 24×24 k-points, 2 runs (3 to 7 atoms): 52 to 55 s each on 16 vCPUs (Intel Xeon).", "single point in r²SCAN+rVV10, in our DFT code, 2 runs (49 to 70 atoms): 17 to 60 s each on 16 vCPUs (AMD EPYC, Intel Xeon).", "single point in r²SCAN+rVV10, in our DFT code (21 atoms): 31 s on 8 vCPUs (Intel Xeon)."]}